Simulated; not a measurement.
{"formula": "Ca2Au3ZnSn4", "space_group": "P-4m2", "property": "orbital make-up of the electronic states", "method": {"name": "r²SCAN, with Löwdin's projections of the states", "program": "our DFT code", "known_error": "In our tests on 61 crystals, our DFT code and VASP agreed within 0.05 eV on a centre and 1 point on a share nine times in ten, but another choice of orbitals often changes a share by 10 to 60% of itself, and typically moves a centre by 0.1 eV, or by 0.3 for an early metal's d and 0.7 for a metal's p."}, "notes": ["Our DFT code projects the states on free atoms' orbitals, made orthogonal by Löwdin's method, and our own script averages over energy, so counts and shares are approximate.", "A shell's centre is the mean energy of the middle 80% of its filled states, over all its element's atoms, and its marks are the means around their 10% and 90% points. Its count includes its share of the bonds, so a formally empty shell has one too.", "In our tests against measurement (in arXiv:1505.05245 and arXiv:2007.11150), r²SCAN put the d states of Zn and Cd 1.6 to 3.2 eV too high.", "Energies are from the Fermi level, and states are counted down to −12 eV, or −17 for Zn 3d, Sn 5s and Sn 5p. A shell may have gaps between its marks, so its centre is a mean and needn't be a level. Weight in a distant band can pull a mark far out, and the centre too.", "Densities of states are of both spins, and are converged to about 5%, except beside narrow peaks and in dips. Those at the Fermi level are averaged over about 0.1 eV, so beside a steep edge they take in its tail.", "The rest of the states lies in shells that aren't named, such as most elements' outer s, or in no orbital, as between the atoms. Most metals' empty p shells aren't projected on, so their neighbours' counts and shares take in part of that weight.", "The empty d shell of Ca is projected on for the shares, and not for the counts.", "The d shell of Ca is wide enough to take in part of the neighbours' states, so its weight at the Fermi level can be too high.", "These states are calculated without spin–orbit coupling, which would split Au 5d and Sn 5p.", "The remaining notes are on the crystal's structure and ground state.", "r²SCAN puts grey tin, the reference for Sn, about 0.1 eV per atom too far below white tin, the metal (against the real difference in Mehl et al., arXiv:2010.07168). So a metal's formation energy can be about 0.1 eV too high for each Sn atom, as our fit to measured intermetallics also finds, with a wide scatter. That changes its energy above the hull only where elemental Sn is a competing phase."], "structure": {"cell": {"a": 4.434, "c": 12.031}, "sites": [["Ca", "2g", 0, 0.5, 0.2417], ["Au", "1a", 0, 0, 0], ["Au", "2g", 0, 0.5, 0.647], ["Zn", "1b", 0.5, 0.5, 0], ["Sn", "1c", 0.5, 0.5, 0.5], ["Sn", "1d", 0, 0, 0.5], ["Sn", "2g", 0, 0.5, 0.8664]], "relaxed_in": "r²SCAN", "starting_structure": "a calculated one from the Alexandria database"}, "values": {"filled_shells": {"Au 5d": {"electrons_per_atom": 9.7, "centre_eV": -5.1, "lower_mark_eV": -6.0, "upper_mark_eV": -3.7}, "Zn 3d": {"electrons_per_atom": 10.0, "centre_eV": -7.59, "lower_mark_eV": -7.9, "upper_mark_eV": -7.3}, "Sn 5s": {"electrons_per_atom": 1.6, "centre_eV": -7.56, "lower_mark_eV": -10.1, "upper_mark_eV": -2.3}, "Sn 5p": {"electrons_per_atom": 3.3, "centre_eV": -3.08, "lower_mark_eV": -6.8, "upper_mark_eV": -0.6}}, "states_at_the_fermi_level_per_eV_per_atom": 0.28, "mean_states_per_eV_per_atom_in_ranges_from_the_fermi_level": {"−1.5 to 0 eV": 0.43, "−0.3 to 0 eV": 0.33, "0 to 0.3 eV": 0.24, "0 to 1.5 eV": 0.22}, "shares_at_the_fermi_level_percent": {"Sn 5p": 56, "Ca 3d": 14, "Au 5d": 9, "Sn 5s": 7, "the rest": 14}, "states_at_the_fermi_level_per_eV_per_atom_of_its_element": {"Ca 3d": 0.19, "Au 5d": 0.081, "Zn 3d": 0.01, "Sn 5s": 0.045, "Sn 5p": 0.39}}, "ground_state": {"method": "r²SCAN", "program": "our DFT code", "energy_above_hull_meV_per_atom": 55, "magnetic_order": "none"}, "notes_on_the_results": {"notes": ["Within 1.5 eV of the Fermi level the density of states, per eV and atom and averaged over about 0.1 eV, is highest (0.52) at −1.30 eV. Within 1.5 eV of the Fermi level it is lowest (0.13) at +1.25 eV."]}, "run_times": {"this_property": ["Our DFT code, r²SCAN single point with density of states, 2 runs (10 atoms, 192 k-points, 1,350-point k-mesh for the density of states): 50 to 60 s each on 16 vCPUs (Intel Xeon).", "Of these, the runs added for the analysis of the shells (methods run: r²SCAN) used 16 vCPU-minutes.", "Of these, the runs added for the analysis of the Fermi level (methods run: r²SCAN) used 13 vCPU-minutes.", "A calculation may also rest on runs that weren't added for it."]}}